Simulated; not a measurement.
{"formula": "BaAlNpO6", "space_group": "P312", "property": "Bader charges", "method": {"name": "r²SCAN, with Bader's analysis of the density", "program": "our DFT code", "known_error": "In our tests on over 100 crystals, our DFT code's and VASP's mean charges of an element differed by 0.01 e in the median, and by about 0.3 e at most, in perchlorates, where our DFT code's match a calculation with all the electrons."}, "notes": ["A Bader charge is not an oxidation state: in a salt it's usually smaller, and in an alloy it also counts how the atoms share the space.", "Our own script averages the atoms' charges, and gives any maximum of the density on a bond between two like atoms of a non-metal or metalloid to those atoms.", "The values leave out spin–orbit coupling.", "The remaining notes are on the crystal's structure and ground state.", "Where empty 5f levels set the gap, that in r²SCAN can be far narrower than a hybrid functional's, and we haven't tested it against measurement.", "With spin–orbit coupling a gap in r²SCAN is usually too narrow, so it needn't be nearer the real one than the gap without."], "values": {"mean_charges_e": {"Ba": 1.7, "Al": 2.59, "Np": 2.9, "O": -1.2}, "mean_basin_volumes_Å3": {"Ba": 25.9, "Al": 3.2, "Np": 13.4, "O": 15.9}}, "structure": {"cell": {"a": 5.257, "c": 5.779}, "sites": [["Ba", "1a", 0, 0, 0], ["Al", "1d", "1/3", "2/3", 0.5], ["Np", "1f", "2/3", "1/3", 0.5], ["O", "6l", 0.0134, 0.3881, 0.6878]], "relaxed_in": "r²SCAN", "starting_structure": "a calculated one from the Alexandria database"}, "ground_state": {"method": "r²SCAN", "program": "our DFT code", "energy_above_hull_meV_per_atom": 142, "magnetic_order": "none"}, "run_times": {"this_property": ["Our DFT code, r²SCAN single point with Bader charges (9 atoms, 7×7×7 k-mesh): 28 s on 4 vCPUs (Intel Xeon)."]}}